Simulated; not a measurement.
{"material": "amorphous Zr₀.₈Hf₀.₂O₁.₄₅N₀.₃₆ on SiGe", "family": "amorphous insulators on silicon, germanium and other cubic channels", "design": {"channel": "SiGe", "host": "Zr", "guest": "Hf", "share": 0.2, "nitrogen": 0.2}, "what": "one periodic stack of amorphous Zr₀.₈Hf₀.₂O₁.₄₅N₀.₃₆ and SiGe(001), with two interfaces", "formula": "Hf8Zr33Ge44N18O71Si44", "method": "A stack is periodic, with two abrupt interfaces on SiGe(001), and has no native oxide, interlayer, hydrogen or fixed charge. The insulator has just enough extra anions to take the electrons of the faces' cut bonds. The channel is an unstrained, ordered cell of eight atoms, and not a random alloy. The insulator was melted and quenched between the faces by the learned potential PET-MAD, with every mass set to 25 u, under restraints that keep the channel whole, its back bonds free of anions, the anions apart and the film unpolarised. Then r²SCAN relaxed it for up to about eight steps at one k-point, with the channel's inner planes held, and lined up the two sides by the potentials at their atoms. The insulator's edges are medians over 6 cells of the glass alone, which PET-MAD quenched and r²SCAN relaxed. They are from PBE0 with 1/ε∞ of exact exchange, in one snapshot of PET-MAD's zero-point and 300 K vibrations. The channel's edges are HSE06's at r²SCAN's lattice, with the valence edge raised as spin–orbit coupling raises r²SCAN's. The code is our DFT code, but for the channel's lattice and spin–orbit shift and the glass's ε∞, which are VASP's.", "check_against_measurements": {"summary": "This method failed its check, against internal photoemission from one group on 12 channels and photoemission from seven groups on silicon. Between channels, a change in the insulator's conduction edge over the channel's valence edge was 0.68 eV off (root mean square), where 0.5 was allowed and predicting no change gives 0.70. A change of insulator was 0.69 eV off for electrons, against 0.64, and 0.87 for holes, against 0.92. Without silica, both were about twice as far off as predicting no change. Against internal photoemission, the conduction edges of insulators other than silica lay 0.5 eV too low on silicon, on average, and 0.5 eV too high on germanium. Barriers for holes were 0.7 eV too high on average, and Al₂O₃'s and HfO₂'s on silicon 0.9 to 2.3 eV too high. Nine of the alloy channels weren't compared, SiGe among them. The channel's gap, which the barrier for electrons subtracts, is unchecked, as are the density, the permittivity and the bonds.", "properties": {}}, "caveats": ["The potential feels no long-range field, and it sets where the ions near the interface end up, and so the interface's dipole. Melting eight pairs again in r²SCAN moved their mean barriers by up to 0.7 eV, and the standard errors leave that out.", "A stack has a gap if r²SCAN gives it over 0.3 eV at its one k-point. The others are averaged in, and the mean is unsound if they are the majority.", "By our own rule, a cell is partly crystallised if its cations' strongest Bragg peak is over half a perfect crystal's. Glassy ones have 0.15 to 0.4 of it, and some lie between.", "The hybrid's gaps of these glasses can miss those of real films by about 2 eV either way. Silica's is 9.9 eV against a measured 8.9 (Afanas'ev and Stesmans, 2000)."], "this_stack": {"electron_barrier_ev": 1.292, "hole_barrier_ev": 2.284, "r2scan_gap_at_one_k_point_ev": 1.161}, "mean_of_all_stacks": {"electron_barrier_ev": 1.358, "hole_barrier_ev": 2.217, "percent_with_a_gap": 100.0}, "partly_crystallised": false, "strongest_bragg_peak_of_the_cations": 0.24, "mean_atom_of_the_channel_faces": {"bonds_to_insulator_anions": 2.0, "bonds_to_insulator_cations": 0.0, "bonds_along_the_face": 0.0, "share_with_under_four_bonds": 0.0}, "largest_force_left_ev_angstrom": 0.12, "quench_ps": 13.8, "structure_from_learned_potential": {"lattice_angstrom": [[11.106, 0.0, 0.0], [0.0, 11.106, 0.0], [0.0, 0.0, 30.407]], "sites_fractional": [["Si", 0.0361, 0.0219, 0.4507], ["Ge", 0.2425, 0.2541, 0.4441], ["Si", 0.0255, 0.5078, 0.4476], ["Ge", 0.2286, 0.734, 0.4626], ["Si", 0.5454, 0.0165, 0.4651], ["Ge", 0.7313, 0.2535, 0.4612], ["Si", 0.5449, 0.5255, 0.4652], ["Ge", 0.7475, 0.7537, 0.4639], ["Si", 0.1261, 0.3832, 0.3991], ["Ge", 0.3976, 0.119, 0.4155], ["Si", 0.1322, 0.8749, 0.4092], ["Ge", 0.3926, 0.6305, 0.4198], ["Si", 0.621, 0.385, 0.4122], ["Ge", 0.8794, 0.1317, 0.4146], ["Si", 0.6268, 0.8771, 0.4134], ["Ge", 0.8818, 0.634, 0.4133], ["Si", 0.9987, 0.2487, 0.3636], ["Ge", 0.2588, 0.0044, 0.3664], ["Si", 0.0049, 0.7533, 0.3653], ["Ge", 0.2636, 0.514, 0.365], ["Si", 0.5054, 0.2527, 0.3667], ["Ge", 0.7509, 0.0033, 0.3674], ["Si", 0.5041, 0.7533, 0.3677], ["Ge", 0.751, 0.5058, 0.3669], ["Si", 0.1223, 0.125, 0.3196], ["Ge", 0.3778, 0.375, 0.3196], ["Si", 0.1223, 0.625, 0.3196], ["Ge", 0.3778, 0.875, 0.3196], ["Si", 0.6223, 0.125, 0.3196], ["Ge", 0.8778, 0.375, 0.3196], ["Si", 0.6223, 0.625, 0.3196], ["Ge", 0.8778, 0.875, 0.3196], ["Si", 0.0027, 0.0, 0.2739], ["Ge", 0.2472, 0.25, 0.2739], ["Si", 0.0027, 0.5, 0.2739], ["Ge", 0.2472, 0.75, 0.2739], ["Si", 0.5027, 0.0, 0.2739], ["Ge", 0.7472, 0.25, 0.2739], ["Si", 0.5027, 0.5, 0.2739], ["Ge", 0.7472, 0.75, 0.2739], ["Si", 0.1223, 0.375, 0.2283], ["Ge", 0.3778, 0.125, 0.2283], ["Si", 0.1223, 0.875, 0.2283], ["Ge", 0.3778, 0.625, 0.2283], ["Si", 0.6223, 0.375, 0.2283], ["Ge", 0.8778, 0.125, 0.2283], ["Si", 0.6223, 0.875, 0.2283], ["Ge", 0.8778, 0.625, 0.2283], ["Si", 0.0027, 0.25, 0.1826], ["Ge", 0.2472, 0.0, 0.1826], ["Si", 0.0027, 0.75, 0.1826], ["Ge", 0.2472, 0.5, 0.1826], ["Si", 0.5027, 0.25, 0.1826], ["Ge", 0.7472, 0.0, 0.1826], ["Si", 0.5027, 0.75, 0.1826], ["Ge", 0.7472, 0.5, 0.1826], ["Si", 0.1223, 0.125, 0.137], ["Ge", 0.3778, 0.375, 0.137], ["Si", 0.1223, 0.625, 0.137], ["Ge", 0.3778, 0.875, 0.137], ["Si", 0.6223, 0.125, 0.137], ["Ge", 0.8778, 0.375, 0.137], ["Si", 0.6223, 0.625, 0.137], ["Ge", 0.8778, 0.875, 0.137], ["Si", 0.0027, 0.0009, 0.091], ["Ge", 0.2433, 0.2489, 0.0884], ["Si", 0.9914, 0.5095, 0.0908], ["Ge", 0.2518, 0.7441, 0.0929], ["Si", 0.501, 0.0009, 0.088], ["Ge", 0.7515, 0.2458, 0.0925], ["Si", 0.5028, 0.4982, 0.0912], ["Ge", 0.7447, 0.7523, 0.0864], ["Si", 0.1023, 0.3771, 0.0476], ["Ge", 0.3699, 0.1194, 0.0405], ["Si", 0.1287, 0.8699, 0.0495], ["Ge", 0.3795, 0.6231, 0.0448], ["Si", 0.619, 0.3655, 0.0488], ["Ge", 0.8793, 0.1265, 0.0443], ["Si", 0.6189, 0.8778, 0.0381], ["Ge", 0.8708, 0.6253, 0.0372], ["Si", 0.9879, 0.2714, 0.9949], ["Ge", 0.2726, 0.9497, 0.9955], ["Si", 0.016, 0.7558, 0.0], ["Ge", 0.2108, 0.5199, 0.0038], ["Si", 0.5002, 0.2493, 0.9993], ["Ge", 0.7152, 0.0451, 0.9939], ["Si", 0.485, 0.7531, 0.9952], ["Ge", 0.7551, 0.4538, 0.9955], ["N", 0.0032, 0.8039, 0.7681], ["N", 0.5905, 0.152, 0.9687], ["Hf", 0.5091, 0.073, 0.9075], ["O", 0.4904, 0.8925, 0.7524], ["Zr", 0.1364, 0.2071, 0.5323], ["Zr", 0.4373, 0.7968, 0.9008], ["O", 0.486, 0.6067, 0.7604], ["N", 0.8124, 0.0736, 0.9455], ["N", 0.1149, 0.2089, 0.7441], ["N", 0.5022, 0.0591, 0.6822], ["Zr", 0.0747, 0.5198, 0.5398], ["Zr", 0.6135, 0.7243, 0.7284], ["N", 0.6095, 0.4767, 0.5961], ["Zr", 0.3357, 0.8147, 0.7834], ["Zr", 0.8206, 0.445, 0.777], ["O", 0.6175, 0.1985, 0.8789], ["Zr", 0.0523, 0.3788, 0.7265], ["O", 0.871, 0.2535, 0.8787], ["N", 0.4904, 0.7089, 0.5634], ["Zr", 0.2681, 0.2524, 0.785], ["O", 0.0372, 0.0415, 0.8816], ["O", 0.1197, 0.6053, 0.4736], ["Zr", 0.4297, 0.4679, 0.5715], ["N", 0.8464, 0.3434, 0.7208], ["Zr", 0.902, 0.9464, 0.6553], ["Zr", 0.2878, 0.5617, 0.7311], ["O", 0.199, 0.4171, 0.7656], ["N", 0.7663, 0.8473, 0.5133], ["O", 0.3763, 0.2114, 0.7316], ["Zr", 0.3843, 0.054, 0.5952], ["Zr", 0.3169, 0.7255, 0.5769], ["O", 0.651, 0.3761, 0.7869], ["O", 0.7207, 0.7181, 0.6023], ["O", 0.5687, 0.4922, 0.8617], ["O", 0.0136, 0.0796, 0.6338], ["O", 0.6629, 0.4252, 0.9441], ["O", 0.4426, 0.1714, 0.809], ["Zr", 0.8433, 0.1462, 0.7396], ["Hf", 0.8987, 0.7029, 0.726], ["O", 0.4041, 0.3542, 0.8843], ["O", 0.7606, 0.8156, 0.713], ["N", 0.6243, 0.5564, 0.689], ["Hf", 0.0798, 0.673, 0.8044], ["O", 0.3874, 0.4306, 0.7001], ["Zr", 0.5121, 0.0805, 0.7507], ["O", 0.5259, 0.7806, 0.6727], ["O", 0.2638, 0.0977, 0.5511], ["O", 0.2896, 0.1259, 0.6465], ["N", 0.0831, 0.2138, 0.9562], ["O", 0.635, 0.1284, 0.4775], ["O", 0.9356, 0.0884, 0.794], ["O", 0.5311, 0.6636, 0.9545], ["O", 0.3357, 0.3573, 0.6144], ["O", 0.7473, 0.3385, 0.5112], ["O", 0.3173, 0.7426, 0.7186], ["Zr", 0.9112, 0.6643, 0.6152], ["Zr", 0.3762, 0.9028, 0.6858], ["Hf", 0.5667, 0.642, 0.63], ["O", 0.0606, 0.6327, 0.8676], ["O", 0.4238, 0.3475, 0.9689], ["O", 0.2625, 0.5476, 0.554], ["Zr", 0.9515, 0.2514, 0.609], ["O", 0.9534, 0.3441, 0.8006], ["Hf", 0.5317, 0.3134, 0.8366], ["O", 0.504, 0.1947, 0.6084], ["O", 0.8546, 0.4321, 0.6018], ["O", 0.4011, 0.9606, 0.8658], ["O", 0.1237, 0.1388, 0.4648], ["O", 0.1841, 0.1017, 0.8189], ["Zr", 0.0876, 0.9782, 0.7722], ["O", 0.6601, 0.6097, 0.485], ["O", 0.6794, 0.1244, 0.7635], ["Zr", 0.7462, 0.4189, 0.6597], ["O", 0.249, 0.7774, 0.5178], ["N", 0.0753, 0.305, 0.6611], ["O", 0.7727, 0.2407, 0.6301], ["O", 0.9661, 0.1428, 0.5518], ["Hf", 0.5427, 0.4411, 0.7348], ["O", 0.244, 0.3202, 0.4972], ["Zr", 0.1752, 0.4396, 0.6297], ["O", 0.9584, 0.8421, 0.5911], ["Zr", 0.1373, 0.119, 0.6862], ["O", 0.9863, 0.4263, 0.4893], ["N", 0.8607, 0.3395, 0.9753], ["O", 0.15, 0.5232, 0.6907], ["Zr", 0.1878, 0.6427, 0.9114], ["N", 0.3653, 0.6053, 0.8944], ["O", 0.9689, 0.8535, 0.965], ["Hf", 0.4927, 0.482, 0.9242], ["O", 0.8674, 0.5691, 0.6714], ["O", 0.9645, 0.7784, 0.6688], ["O", 0.901, 0.5993, 0.5472], ["O", 0.0809, 0.5915, 0.6045], ["O", 0.4152, 0.4058, 0.7932], ["O", 0.5946, 0.3108, 0.688], ["Zr", 0.8956, 0.9527, 0.5472], ["N", 0.088, 0.3539, 0.5727], ["Zr", 0.4227, 0.257, 0.6672], ["Zr", 0.9969, 0.0345, 0.9446], ["O", 0.1626, 0.2988, 0.862], ["O", 0.3814, 0.5936, 0.6241], ["O", 0.3307, 0.1324, 0.9126], ["O", 0.5752, 0.9133, 0.9156], ["O", 0.5531, 0.9716, 0.5956], ["O", 0.9852, 0.0201, 0.7129], ["O", 0.4584, 0.7513, 0.8312], ["O", 0.2437, 0.8085, 0.8967], ["O", 0.0069, 0.9522, 0.4955], ["Zr", 0.7484, 0.4827, 0.5492], ["N", 0.2588, 0.6405, 0.7943], ["O", 0.755, 0.618, 0.7618], ["O", 0.1164, 0.6561, 0.9778], ["O", 0.509, 0.9413, 0.5082], ["N", 0.24, 0.9742, 0.7274], ["O", 0.4919, 0.4579, 0.508], ["Zr", 0.2376, 0.29, 0.9207], ["O", 0.2147, 0.4691, 0.9464], ["O", 0.7821, 0.9947, 0.6014], ["N", 0.3808, 0.8442, 0.9707], ["O", 0.1812, 0.9813, 0.9481], ["O", 0.1906, 0.8713, 0.8177], ["O", 0.3237, 0.8829, 0.6189], ["Hf", 0.7571, 0.2431, 0.927], ["Zr", 0.6507, 0.0959, 0.6363], ["Zr", 0.0065, 0.2067, 0.8412], ["O", 0.9849, 0.556, 0.7632], ["Zr", 0.4174, 0.5726, 0.8298], ["O", 0.7739, 0.0548, 0.6856], ["Zr", 0.2235, 0.9892, 0.8782], ["Zr", 0.6145, 0.8422, 0.5556]]}, "structure_after_r2scan": {"lattice_angstrom": [[11.106, 0.0, 0.0], [0.0, 11.106, 0.0], [0.0, 0.0, 30.407]], "sites_fractional": [["Si", 0.0328, 0.0166, 0.4507], ["Ge", 0.2419, 0.2502, 0.4446], ["Si", 0.0262, 0.5014, 0.446], ["Ge", 0.2254, 0.7286, 0.4618], ["Si", 0.5435, 0.0148, 0.4656], ["Ge", 0.7297, 0.2495, 0.4607], ["Si", 0.5412, 0.5193, 0.4645], ["Ge", 0.7439, 0.747, 0.4636], ["Si", 0.1286, 0.3778, 0.3984], ["Ge", 0.3959, 0.1173, 0.4165], ["Si", 0.1296, 0.8701, 0.4093], ["Ge", 0.3911, 0.6296, 0.4202], ["Si", 0.621, 0.3805, 0.412], ["Ge", 0.8777, 0.1298, 0.4153], ["Si", 0.6248, 0.874, 0.4141], ["Ge", 0.8804, 0.6299, 0.4139], ["Si", 0.997, 0.2463, 0.3634], ["Ge", 0.2567, 0.002, 0.3667], ["Si", 0.0022, 0.7505, 0.3651], ["Ge", 0.2634, 0.5127, 0.3647], ["Si", 0.5033, 0.2506, 0.3665], ["Ge", 0.7493, 0.0013, 0.3674], ["Si", 0.5025, 0.7529, 0.3674], ["Ge", 0.7496, 0.5035, 0.3665], ["Si", 0.1223, 0.125, 0.3196], ["Ge", 0.3778, 0.375, 0.3196], ["Si", 0.1223, 0.625, 0.3196], ["Ge", 0.3778, 0.875, 0.3196], ["Si", 0.6223, 0.125, 0.3196], ["Ge", 0.8778, 0.375, 0.3196], ["Si", 0.6223, 0.625, 0.3196], ["Ge", 0.8778, 0.875, 0.3196], ["Si", 0.0027, 0.0, 0.2739], ["Ge", 0.2472, 0.25, 0.2739], ["Si", 0.0027, 0.5, 0.2739], ["Ge", 0.2472, 0.75, 0.2739], ["Si", 0.5027, 0.0, 0.2739], ["Ge", 0.7472, 0.25, 0.2739], ["Si", 0.5027, 0.5, 0.2739], ["Ge", 0.7472, 0.75, 0.2739], ["Si", 0.1223, 0.375, 0.2283], ["Ge", 0.3778, 0.125, 0.2283], ["Si", 0.1223, 0.875, 0.2283], ["Ge", 0.3778, 0.625, 0.2283], ["Si", 0.6223, 0.375, 0.2283], ["Ge", 0.8778, 0.125, 0.2283], ["Si", 0.6223, 0.875, 0.2283], ["Ge", 0.8778, 0.625, 0.2283], ["Si", 0.0027, 0.25, 0.1826], ["Ge", 0.2472, 0.0, 0.1826], ["Si", 0.0027, 0.75, 0.1826], ["Ge", 0.2472, 0.5, 0.1826], ["Si", 0.5027, 0.25, 0.1826], ["Ge", 0.7472, 0.0, 0.1826], ["Si", 0.5027, 0.75, 0.1826], ["Ge", 0.7472, 0.5, 0.1826], ["Si", 0.1223, 0.125, 0.137], ["Ge", 0.3778, 0.375, 0.137], ["Si", 0.1223, 0.625, 0.137], ["Ge", 0.3778, 0.875, 0.137], ["Si", 0.6223, 0.125, 0.137], ["Ge", 0.8778, 0.375, 0.137], ["Si", 0.6223, 0.625, 0.137], ["Ge", 0.8778, 0.875, 0.137], ["Si", 0.0014, 0.0013, 0.0915], ["Ge", 0.2434, 0.2486, 0.0891], ["Si", 0.9907, 0.5095, 0.0909], ["Ge", 0.2513, 0.7445, 0.0931], ["Si", 0.4991, 0.001, 0.088], ["Ge", 0.7508, 0.2476, 0.0928], ["Si", 0.5011, 0.4991, 0.0914], ["Ge", 0.7443, 0.7524, 0.0868], ["Si", 0.1008, 0.3743, 0.0484], ["Ge", 0.3667, 0.1192, 0.0402], ["Si", 0.1269, 0.8703, 0.0503], ["Ge", 0.3775, 0.622, 0.0442], ["Si", 0.6165, 0.3654, 0.0492], ["Ge", 0.8777, 0.1261, 0.0446], ["Si", 0.616, 0.8757, 0.0384], ["Ge", 0.8684, 0.6245, 0.0371], ["Si", 0.9853, 0.27, 0.9959], ["Ge", 0.268, 0.9482, 0.9957], ["Si", 0.0148, 0.7551, 0.0016], ["Ge", 0.2081, 0.5183, 0.0049], ["Si", 0.4986, 0.2493, 0.0005], ["Ge", 0.7117, 0.0434, 0.9951], ["Si", 0.4808, 0.7532, 0.9949], ["Ge", 0.7526, 0.4507, 0.9962], ["N", 0.0007, 0.7953, 0.768], ["N", 0.5878, 0.1508, 0.9701], ["Hf", 0.5039, 0.0726, 0.909], ["O", 0.4884, 0.8818, 0.7512], ["Zr", 0.1243, 0.2011, 0.5304], ["Zr", 0.4328, 0.7962, 0.8997], ["O", 0.484, 0.6011, 0.7598], ["N", 0.8085, 0.0728, 0.947], ["N", 0.1096, 0.1962, 0.742], ["N", 0.5021, 0.0537, 0.6842], ["Zr", 0.0708, 0.5117, 0.5382], ["Zr", 0.6115, 0.7167, 0.7265], ["N", 0.5987, 0.4662, 0.5947], ["Zr", 0.3248, 0.8099, 0.7787], ["Zr", 0.8142, 0.4384, 0.7746], ["O", 0.6115, 0.1987, 0.88], ["Zr", 0.0468, 0.3668, 0.726], ["O", 0.8694, 0.246, 0.8803], ["N", 0.4885, 0.7117, 0.5638], ["Zr", 0.2638, 0.2445, 0.7843], ["O", 0.0325, 0.0373, 0.8815], ["O", 0.1182, 0.5993, 0.4727], ["Zr", 0.4215, 0.448, 0.5705], ["N", 0.8388, 0.3328, 0.7194], ["Zr", 0.8903, 0.9289, 0.6558], ["Zr", 0.2788, 0.5545, 0.7289], ["O", 0.192, 0.4064, 0.7649], ["N", 0.763, 0.8402, 0.5131], ["O", 0.3727, 0.203, 0.7321], ["Zr", 0.3739, 0.0441, 0.5928], ["Zr", 0.314, 0.7149, 0.5761], ["O", 0.6448, 0.3728, 0.7865], ["O", 0.7197, 0.6984, 0.6013], ["O", 0.5608, 0.4893, 0.8617], ["O", 0.9972, 0.0691, 0.6327], ["O", 0.6602, 0.4267, 0.9448], ["O", 0.437, 0.1679, 0.8099], ["Zr", 0.8354, 0.1361, 0.7394], ["Hf", 0.8975, 0.6935, 0.7247], ["O", 0.3988, 0.3514, 0.8852], ["O", 0.7616, 0.8075, 0.7077], ["N", 0.6192, 0.5485, 0.6882], ["Hf", 0.0748, 0.6645, 0.805], ["O", 0.3795, 0.4214, 0.6998], ["Zr", 0.5058, 0.0701, 0.7523], ["O", 0.5225, 0.7725, 0.671], ["O", 0.248, 0.0914, 0.5516], ["O", 0.2862, 0.1036, 0.6482], ["N", 0.0796, 0.2111, 0.9572], ["O", 0.6353, 0.1248, 0.4781], ["O", 0.9322, 0.0797, 0.7933], ["O", 0.5255, 0.6643, 0.9539], ["O", 0.3255, 0.3419, 0.6148], ["O", 0.7457, 0.3356, 0.5106], ["O", 0.3137, 0.731, 0.7147], ["Zr", 0.9063, 0.6505, 0.6146], ["Zr", 0.3748, 0.8969, 0.6837], ["Hf", 0.5602, 0.632, 0.628], ["O", 0.0594, 0.6296, 0.8686], ["O", 0.4237, 0.3469, 0.9698], ["O", 0.2583, 0.5346, 0.5536], ["Zr", 0.9393, 0.2408, 0.6076], ["O", 0.9439, 0.3342, 0.7991], ["Hf", 0.5251, 0.3118, 0.8369], ["O", 0.4938, 0.1833, 0.608], ["O", 0.844, 0.4296, 0.6019], ["O", 0.3971, 0.9616, 0.8671], ["O", 0.1215, 0.1335, 0.4635], ["O", 0.1777, 0.0986, 0.8187], ["Zr", 0.0839, 0.9699, 0.7719], ["O", 0.6568, 0.6025, 0.4847], ["O", 0.6738, 0.1156, 0.7645], ["Zr", 0.7389, 0.4102, 0.6593], ["O", 0.2465, 0.7681, 0.5173], ["N", 0.067, 0.2906, 0.6597], ["O", 0.7623, 0.2326, 0.6281], ["O", 0.9544, 0.1361, 0.551], ["Hf", 0.5341, 0.4347, 0.7343], ["O", 0.2427, 0.3119, 0.4984], ["Zr", 0.1665, 0.4277, 0.6282], ["O", 0.9499, 0.8306, 0.5914], ["Zr", 0.1241, 0.1097, 0.683], ["O", 0.9897, 0.416, 0.4871], ["N", 0.8576, 0.337, 0.9762], ["O", 0.141, 0.5101, 0.6894], ["Zr", 0.185, 0.6417, 0.9127], ["N", 0.3612, 0.604, 0.8942], ["O", 0.9667, 0.8524, 0.9665], ["Hf", 0.4887, 0.4813, 0.9242], ["O", 0.8641, 0.558, 0.6721], ["O", 0.9665, 0.7653, 0.668], ["O", 0.8987, 0.5884, 0.5455], ["O", 0.0765, 0.5807, 0.6035], ["O", 0.4082, 0.4011, 0.7933], ["O", 0.586, 0.3051, 0.6872], ["Zr", 0.8918, 0.943, 0.5473], ["N", 0.077, 0.3457, 0.572], ["Zr", 0.4168, 0.2454, 0.6677], ["Zr", 0.9926, 0.033, 0.9444], ["O", 0.154, 0.2948, 0.8627], ["O", 0.3786, 0.5805, 0.6217], ["O", 0.3251, 0.131, 0.9142], ["O", 0.5705, 0.9131, 0.9162], ["O", 0.5411, 0.9608, 0.599], ["O", 0.9825, 0.0051, 0.7118], ["O", 0.4461, 0.7512, 0.8302], ["O", 0.2399, 0.8073, 0.8976], ["O", 0.006, 0.9488, 0.4963], ["Zr", 0.7392, 0.4802, 0.5481], ["N", 0.252, 0.6331, 0.792], ["O", 0.7522, 0.6155, 0.7607], ["O", 0.1154, 0.6557, 0.9797], ["O", 0.5055, 0.9466, 0.5107], ["N", 0.2452, 0.9574, 0.7307], ["O", 0.4888, 0.4507, 0.5073], ["Zr", 0.2327, 0.2878, 0.9208], ["O", 0.2147, 0.4676, 0.9478], ["O", 0.7691, 0.9777, 0.6003], ["N", 0.3768, 0.8445, 0.971], ["O", 0.1757, 0.9796, 0.9484], ["O", 0.1866, 0.8662, 0.818], ["O", 0.3158, 0.8725, 0.6176], ["Hf", 0.7527, 0.2421, 0.9279], ["Zr", 0.642, 0.0862, 0.6362], ["Zr", 0.0009, 0.2008, 0.8409], ["O", 0.9807, 0.5481, 0.7635], ["Zr", 0.4103, 0.5727, 0.8289], ["O", 0.7689, 0.0488, 0.6852], ["Zr", 0.2194, 0.9857, 0.8779], ["Zr", 0.6119, 0.8426, 0.5562]]}, "definitions": "The barrier for holes is the channel's valence edge less the insulator's, and that for electrons is the insulator's conduction edge less the channel's. By our own rule, the glass's valence edge passes over one filled level for every 20 anions, which in oxides usually puts it 0.2 to 0.7 eV under the highest, and with nitrogen can put it further. Its conduction edge passes over up to as many empty levels that are spread over fewer than ten atoms.", "run_times": ["r²SCAN and HSE06 on the channel's crystal in our DFT code (8 atoms): 40 s on 16 vCPUs (AMD EPYC).", "melt, quench and vibrations of the glass with PET-MAD, 6 runs (99 atoms): 748 to 872 s each on 4 vCPUs (Intel Xeon).", "r²SCAN relaxation of the glass in our DFT code, 6 runs (99 atoms): 153 to 551 s each on 16 vCPUs (AMD EPYC, Intel Xeon).", "levels of the glass in our DFT code, once with HSE06 and twice with dielectric-dependent PBE0, 6 runs (99 atoms): 243 to 441 s each on 16 vCPUs (AMD EPYC).", "melt and quench of the insulator on the channel with PET-MAD, 10 runs (218 atoms): 1,100 to 1,561 s each on 16 vCPUs (AMD EPYC).", "r²SCAN relaxation of the stack in our DFT code, 10 runs (218 atoms): 206 to 440 s each on 16 vCPUs (AMD EPYC, Intel Xeon)."]}